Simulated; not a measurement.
{"formula": "CdPtGeO5", "space_group": "C2/c", "property": "point defect", "of": {"defect": "Cd on Pt's site"}, "method": {"name": "r²SCAN supercell at one k-point, searched from several starting structures in PBEsol, corrected for its size, and set against HSE06's band edges", "program": "VASP 6.6.1, with our DFT code for the band edges and the permittivity, and pydefect 0.10.1 for the correction", "known_error": "This sort of defect wasn't checked systematically, but donors' levels deeper than 0.1 eV were 0.4 eV from measured ones on average, and anion vacancies' 0.6 eV, and localised holes were up to 0.8 eV too deep; formation energies were 0.5 eV off for Schottky and Frenkel pairs, nearly all in halides, and a like calculation of neutral oxygen vacancies was 0.8 eV off."}, "notes": ["Charges from 0 to −2 were calculated, in a supercell of 80 atoms whose images lie 10.1 Å apart. There, at one mean-value k-point, away from Γ, VASP relaxed eight defect structures with PBEsol, and then, with r²SCAN, the best at each charge that the defect held. A relaxation stops, often at its first step in the second functional, once it is predicted to gain under 4 meV more in the first or 8 meV in the second, and that gain is counted. One that runs out of steps may have up to 50 meV left. The size correction (after Kumagai and Oba) uses a static permittivity of 9.5 to 16.1 by axis.", "Only the nearest neighbours are listed, so longer bonds may be left out.", "The remaining notes are on the crystal's structure and ground state.", "The gap of an oxide of Zn, Cd, In or tetravalent Sn in r²SCAN is often half the real one."], "caution": "Some of these results are doubtful; see the notes after them.", "structure": {"cell": {"a": 6.69, "b": 8.858, "c": 7.206, "beta": 114.86}, "sites": [["Cd", "4e", 0, 0.3355, 0.25], ["Pt", "4a", 0, 0, 0], ["Ge", "4e", 0, 0.6848, 0.25], ["O", "4e", 0, 0.0933, 0.25], ["O", "8f", 0.1149, 0.2054, 0.6159], ["O", "8f", 0.1835, 0.4458, 0.9252]], "relaxed_in": "r²SCAN", "starting_structure": "a calculated one from the Alexandria database"}, "values": {"host_band_gap_eV": 2.36, "stable_charges": [0, -1, -2], "further_charges_may_be_stable": true, "transition_levels": [{"charges": "0/-1", "above_valence_band_eV": null, "below_conduction_band_eV": null}, {"charges": "-1/-2", "above_valence_band_eV": 0.74, "below_conduction_band_eV": 1.62, "kind": "hole localised at the defect"}], "formation_energy_with_fermi_level_at_valence_band_top_eV": {"0": null, "-1": 2.56, "-2": 3.3}, "formation_energy_with_fermi_level_in_mid_gap_eV": 0.94, "growth_for_these_energies": {"chemical_potentials_from_elements_at_0_K_eV": {"Cd": -2.4, "Pt": -1.23}, "in_equilibrium_with": ["the phases into which the crystal would decompose, in its place", "solid GeO₂ from the Materials Project", "solid Cd₂Ge₃O₈ from Alexandria", "solid Cd₂Pt₃O₈ (structure by analogy)", "solid CdPt₃O₆ from the Materials Project"]}, "unpaired_electrons": {"-1": 1, "-2": 0}}, "ground_state": {"method": "r²SCAN", "program": "our DFT code", "energy_above_hull_meV_per_atom": 38, "magnetic_order": "none"}, "notes_on_the_results": {"notes": ["Aligned by the mean electrostatic potential, HSE06's valence-band top lies 0.92 eV below r²SCAN's, and its conduction-band bottom 0.48 eV above r²SCAN's, whose gap is 0.97 eV with the supercell's settings. These values leave out spin–orbit coupling, which widens the ground state's gap by 0.07 eV. Unless it is said below, a deep level stays put while those edges move, so its depth changes by that edge's shift.", "The level (0/−1) isn't given: a further hole may well be held like the one before it, but this method can't show how deeply. At the level (−1/−2) the hole is localised on and around one Pt (one with 6 O neighbours). Its energy is taken from the orbital that it empties, in the distorted cell with that orbital filled, since r²SCAN would spread it out, and moves with the valence-band top from r²SCAN to HSE06. In our tests holes that spread this far over their neighbours came out 0.2 to 0.3 eV too deep in a cell of the usual size. It isn't known whether the defect can turn positive.", "At a charge of −2, it has 6 O at 2.13 to 2.32 Å, where Pt had 6 O at 1.98 to 2.01 Å. At a charge of −1 the defect has the localised hole. 27% of its orbital is on one Pt, with 51% in all on three O and 12% on another Pt, up to 5.4 Å away. The first Pt's 6 bonds to O, of 1.94 to 2.02 Å, shorten by between 0.00 and 0.05 Å.", "By these energies the crystal can't form from O₂ at 1000 K and 1 bar (−1.10 eV for O), so, of the growths that its competing phases allow, the one that needs the least of that gas is taken, whether or not it is the best. These energies put the crystal 38 meV per atom above its competing phases of other formulas, so it is taken as level with them, which narrows the chemical potentials' range or fixes them.", "The following capture's numbers are only for information, and aren't settled, since the carrier is loosely trapped, and in GaN such a one's emission came out 0.8 eV too low. At a charge of −1 the defect can capture an electron from the conduction-band bottom, which frees 1.63 eV. The atoms then move, by 1.6 amu^½ Å in mass-weighted distance, and give 0.37 eV to phonons, so the emission peaks at 1.25 eV. Of that relaxation, 0.19 eV is the correction for the cell's size, mostly for the ions' polarisation beyond it. The motion and its forces are only those within the cell. By the forces that set off that motion, the phonons' mean energy is 74 meV, and so the Huang–Rhys factor is 5.0. That makes the band 0.39 eV wide at half its height in the cold, and 0.41 eV at 300 K. The two states' parabolas cross 1.1 eV up, which is the classical barrier to capture without light. Any error in HSE06's gap passes into these energies.", "These numbers aren't settled, and are only for information. With the Fermi level at the valence-band top, the formation energy came out at 2.40 eV or less at a charge of 0. A bound isn't a run's energy, but that of the next charge with a weakly bound carrier added.", "With the Fermi level less than 0.71 eV below the conduction-band bottom its energy is below zero, so it would form until it had pushed the Fermi level back."]}, "run_times": {"this_property": ["Our DFT code, r²SCAN single point (16 atoms, 48 k-points): 11 s on 4 vCPUs (Intel Xeon).", "Our DFT code, HSE06 single point with band energies (16 atoms, 84 k-points, bands at 4 k-points): 83 s on 16 vCPUs (AMD EPYC).", "Our DFT code, r²SCAN single point with band energies (16 atoms, 120 k-points, bands at 4 k-points): 18 s on 4 vCPUs (Intel Xeon).", "Our DFT code, r²SCAN DFPT Γ-point phonons, permittivity and Born charges with their ground state (16 atoms, 144 k-points, further k-points of its own for the field's response): 2.0 min on 16 vCPUs (AMD EPYC).", "pydefect, finite-size charge corrections, 12 runs: 2 to 3 s each on 4 vCPUs (Intel Xeon), summing to 28 s.", "Its runs, timed or not, include those on the perfect crystal, and any on an element, but not those behind its hull of competing phases."]}}